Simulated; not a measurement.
{"property": "capture of carriers at a defect's level", "host": "bixbyite In₂O₃", "formula": "In2O3", "space_group": "Ia-3", "defect": "Ti on a site of In next to a vacancy of In", "symbol": "Ti_In–v_In", "level": "(+1/0)", "lies_on": "site 1 of In's 2 kinds (6 O at a mean 2.18 Å in the crystal) and site 2 of In's 2 kinds (6 O at a mean 2.19 Å in the crystal)", "series": ["Capture at the levels of Ti_In–v_In in bixbyite In₂O₃", "Capture at the (+1/0) level of Ti_In in bixbyite In₂O₃, alone and with a neighbouring defect", "Capture at the (+1/0) level of v_In in bixbyite In₂O₃, alone and with a neighbouring defect"], "method": "Every value is calculated by DFT, and not measured, in our plane-wave PAW DFT code. Each is under its method's name: the screened hybrid HSE06; DD-r²SCAN, which is r²SCAN with a share of 1/ε∞ = 0.232 of unscreened exact exchange; the middle-range hybrid HISS; or plain r²SCAN, whose gap is too narrow. The cell has 160 sites, on r²SCAN's lattice, with one mean-value k-point and smooth cutoffs centred on 510 eV (HSE06 and HISS) and 540 eV (DD-r²SCAN and r²SCAN). Each charge's start came from a search of many sites, shapes and spins in r²SCAN and HSE06, on an earlier build. HSE06 relaxed those starts. To find two states that a downhill path joins, one charge's structure is then given the other charge and relaxed. Each method relaxed both states at those spins, and followed each along the line through the minima, with closed shells kept unpolarised. Lower electronic states were searched for at both minima's structures, and not at the other points. The points take a looser SCF tolerance than the default, which moved a test's energy by under 0.2 meV. Where the carrier leaves its orbital on the defect, the difference of the two curves is extended as a straight line. Levels have Kumagai and Oba's correction (Phys. Rev. B 89, 195205), and count from that method's own band edges. The ions beyond the cell are added, as a second vibration that a point charge displaces, to the relaxation energies, Huang–Rhys factors, light, barriers and cross-sections. Cross-sections follow Alkauskas, Yan and Van de Walle (Phys. Rev. B 90, 075202), on each method's anharmonic curves. All take HSE06's electron–phonon coupling with the bands within 26 meV of the edge, uncorrected for the cell's charge, and a point charge's Sommerfeld factor at HSE06's harmonic mean mass. That analysis is by our own code. There is no spin–orbit coupling, dispersion term, vibrational entropy or narrowing of the gap by vibrations.", "lab_check": {"result": "This kind missed most of the marks that were set before it was compared with measurements. Only its levels passed. The figures are HSE06's, mostly for Si, Ge and GaN, and no gate oxide or silicon nitride was checked.", "levels": "Passed in HSE06 and DD-r²SCAN, and missed in the other two. 55 of 57 were found, and missed by 0.13 eV on average (10% of the gap), and by up to 0.67. DD-r²SCAN's missed by 0.13, HISS's by 0.18 and r²SCAN's by 0.28. Differences within a host missed by 0.14 eV, which is 90% of their mean size, though those over 0.2 eV had the right sign in 93% of pairs. The only three in oxides (Ga₂O₃ and ZnO) were all about 0.4 eV too shallow (34 to 71% of their depth). HSE06's gaps of GaN and AlN are 8% too narrow, and the other hybrids' 5 to 16% too wide. Oxides' gaps may be further off.", "relaxation_energies": "Missed. 20 were too large by 0.17 eV on average (53% of the measured mean), as an offset and not a factor, and the other hybrids' were larger still. In GaN about 0.07 eV of that comes from how the measured ones are defined. Changes within a host were good to 28%, and those over 0.1 eV had the right sign in 96% of pairs. Ten phonon energies were 37% too low, largely as they leave out the ions beyond the cell.", "light": "Missed. All 16 energies were too low, by 0.45 eV on average (17%; DD-r²SCAN's missed by 12% and HISS's by 11%) and by up to 1.3 in ZnO, though changes over 0.2 eV within a host all had the right sign. Ten widths in GaN were within 11% on average, but their order was unreliable.", "cross_sections": "Missed badly. 30 of 44 got a value. The 16 that release under three times their relaxation energy were off by a median factor of 10, and by up to 10⁵. The other 14 were off by a median factor of about 6,000, and by up to 10¹⁰ or more, nearly all too low, as were all 7 at attractive centres.", "barriers": "Missed. The cross-sections' own had a value for only 11, which missed by 0.02 eV on average, or as much as their size. Of the 16 classical barriers on the curves, 8 were under 0.1 eV, and the rest were 0.12 to 2.3 eV. So a high barrier or a small cross-section here doesn't show that the real capture is slow."}, "known_error": "A random sample, of 69 levels of 25 defects, was repeated in HSE06 in a cell about twice as large, at one k-point. In gaps over 2 eV the levels moved by 0.3% of the gap on average, the relaxation energies by 1.5% of their mean and the barriers by 5% of theirs. In narrower gaps those were 1.3%, 7% and 27%, the last mostly in a few cases. Cross-sections typically moved under twofold, but at worst by over 10⁵ (in Ge). By the later, fuller set of those repeats, about one in nine distances between the minima, and one in seven Huang–Rhys factors, moved by 10% or more. Searching 26 crossings in all coordinates changed their barriers by about 20% of their mean, and lowered 5 by over 0.1 eV. In a small cell, VASP's HSE06 repeated 172 sums of the two relaxation energies to 0.3% of their mean in the wider gaps, and to 0.5% in the narrower. In one more it ended in another electronic state, and was 55% higher. A barrier that rests on an extended curve is rough. Searching 61 defects again, with three times the random moves, found a lower state at 7 of their 183 stable charges (4%).", "definitions": "Q is the mass-weighted distance along the straight line from the higher charge's minimum (x = 0) to the lower's (x = 1). A charge's relaxation energy is its energy at the other's structure above its own minimum. Its phonon energy is from the cell's curvature along Q about that minimum, and its Huang–Rhys factor counts the phonons in its relaxation. A barrier on the curves is the least classical energy at which the two states meet, with the carrier at its band's edge. Tunnelling or a crossing off the line can make a real activation energy far lower, and a repulsive centre's field adds to it. Marcus's is (released − λ)²/4λ, for the mean relaxation energy λ, where the two are within twofold. A capture is inverted if it releases more than the final charge's relaxation energy. Light's energies are vertical ones, between the level and that band's edge. They're given where they lie in the gap and both charges keep the carrier on the defect, and don't show that it glows. A width is at half height, for a Gaussian. It takes one vibration along the line for all those in the cell, and so is narrower than they would give wherever soft and stiff ones both take part. A cross-section is for direct capture by many phonons alone, into one final structure, and is the coefficient over √(3kT/m), with the density-of-states mass. It leaves out capture through excited or hydrogen-like states, other vibrations, Auger capture and light, so a real one can be far larger. The carrier is taken to be in its band, though many oxides trap holes by themselves. A host's atom between the sites, with an empty site beside it, has sometimes just swung aside by about 1 Å, with its bonds whole. A small v is a vacancy.", "notes_with_values_in_HSE06_unless_they_name_another_method": ["In this host HSE06 traps a hole with no defect, about 0.12 eV from its band's edge. So a defect binds one only by as much as its level is deeper than that.", "Some of these results are doubtful; see the notes after them."], "band_gap_eV": {"HSE06": 2.6, "DD-r²SCAN": 3.52, "HISS": 3.55, "r²SCAN": 1.67}, "level_above_valence_band_eV": {"HSE06": 1.86, "DD-r²SCAN": 2.32, "HISS": 2.35, "r²SCAN": 1.02}, "distance_between_the_minima_u½Å": {"HSE06": 3.47, "DD-r²SCAN": 3.43, "HISS": 3.46, "r²SCAN": 3.39}, "longest_move_of_an_atom_Å": {"HSE06": 0.14, "DD-r²SCAN": 0.14, "HISS": 0.14, "r²SCAN": 0.13}, "part_of_each_relaxation_energy_from_ions_beyond_the_cell_eV": 0.22, "states": [{"charge": 1, "net_spin_μB": 1, "structure_in_HSE06": "One Ti lies on a 6-fold site of In, with 6 O at 1.80 to 2.19 Å. A 6-fold site of In is empty, 3.24 Å from the Ti. Of the host's other atoms, these have drawn together: O–O from 2.96 to 1.30 Å. Of the host's other atoms, these have drawn apart: In–O from 2.23 to 3.10 Å and In–O from 2.23 to 3.17 Å.", "relaxation_energy_eV": {"HSE06": 1.42, "DD-r²SCAN": 1.5, "HISS": 1.6, "r²SCAN": 0.99}, "phonon_energy_meV": {"HSE06": 31, "DD-r²SCAN": 32, "HISS": 33, "r²SCAN": 29}, "Huang_Rhys_factor": {"HSE06": 42.0, "DD-r²SCAN": 43.0, "HISS": 45.0, "r²SCAN": 30.0}}, {"charge": 0, "net_spin_μB": 0, "structure_in_HSE06": "One Ti lies on a 6-fold site of In, with 6 O at 1.80 to 2.18 Å. A 6-fold site of In is empty, 3.26 Å from the Ti. Of the host's other atoms, these have drawn together: O–O from 2.96 to 1.47 Å. Of the host's other atoms, these have drawn apart: In–O from 2.23 to 3.02 Å and In–O from 2.23 to 3.10 Å.", "relaxation_energy_eV": {"HSE06": 1.46, "DD-r²SCAN": 1.53, "HISS": 1.6, "r²SCAN": 1.24}, "phonon_energy_meV": {"HSE06": 30, "DD-r²SCAN": 31, "HISS": 31, "r²SCAN": 28}, "Huang_Rhys_factor": {"HSE06": 45.0, "DD-r²SCAN": 46.0, "HISS": 47.0, "r²SCAN": 39.0}}], "electron_capture": {"reaction": "Ti_In–v_In(+1) + e⁻ → Ti_In–v_In(0)", "centre": "attractive", "energy_released_eV": {"HSE06": 0.75, "DD-r²SCAN": 1.2, "HISS": 1.19, "r²SCAN": 0.64}, "barrier_on_the_curves_eV": {"HSE06": 0.09, "DD-r²SCAN": 0.02, "HISS": 0.03, "r²SCAN": 0.08}, "Marcus's_barrier_eV": {"HSE06": 0.08, "DD-r²SCAN": 0.02, "HISS": 0.03, "r²SCAN": 0.05}, "absorbed_light_that_frees_the_carrier_eV": {"HSE06": 2.17, "DD-r²SCAN": 2.7, "HISS": 2.8, "r²SCAN": 1.64}, "doubts_on_the_cross_section": "The coupling along the line is very weak, as it is where symmetry forbids it, so other vibrations, or a band just past the edge, may carry the capture. An attractive centre often captures much faster through its hydrogen-like states.", "direct_multiphonon_cross_section_at_300_K_cm²": {"HSE06": 3.3e-18, "DD-r²SCAN": 5.5e-17, "HISS": 3.9e-17, "r²SCAN": 4.6e-18}, "its_range_among_the_hybrids_in_decades": 1.2, "in_HSE06": {"coupling_eV_per_u½Å": 0.0012, "coupling_taken_at": "Ti_In–v_In(0)", "Sommerfeld_factor_at_300_K": 7.3, "coefficient_at_300_K_cm³_per_s": 8.3e-11, "cross_section_cm²": {"150 K": 1.4e-18, "450 K": 4.7e-18}, "its_activation_energy_near_300_K_eV": 0.03}}, "hole_capture": {"reaction": "Ti_In–v_In(0) + h⁺ → Ti_In–v_In(+1)", "centre": "neutral", "energy_released_eV": {"HSE06": 1.86, "DD-r²SCAN": 2.32, "HISS": 2.35, "r²SCAN": 1.02}, "barrier_rests_on_an_extended_curve_in": "HSE06 and DD-r²SCAN", "barrier_on_the_curves_eV": {"HSE06": 0.04, "r²SCAN": 0.0}, "Marcus's_barrier_eV": {"HSE06": 0.03, "DD-r²SCAN": 0.11, "HISS": 0.09, "r²SCAN": 0.0}, "emitted_light_eV": {"HSE06": 0.44, "DD-r²SCAN": 0.82, "HISS": 0.75}, "its_width_at_0_K_eV": {"DD-r²SCAN": 0.52, "HISS": 0.55}, "direct_multiphonon_cross_section_at_300_K_cm²": {"HSE06": 1.1e-15, "DD-r²SCAN": 8.5e-17, "HISS": 1.8e-16, "r²SCAN": 4.6e-15}, "its_range_among_the_hybrids_in_decades": 1.1, "in_HSE06": {"coupling_eV_per_u½Å": 0.0069, "coupling_taken_at": "Ti_In–v_In(+1)", "Sommerfeld_factor_at_300_K": 1.0, "coefficient_at_300_K_cm³_per_s": 5.8e-09, "cross_section_cm²": {"150 K": 1.1e-15, "450 K": 1.1e-15}, "its_activation_energy_near_300_K_eV": 0.0}}, "agreement_between_methods": {"the_level_lies": {"in the gap's upper half": "HSE06, DD-r²SCAN, HISS and r²SCAN"}, "the_lower_barrier_on_the_curves_is": {"neither, within 0.05 eV or both too high": "HSE06", "the electron's": "DD-r²SCAN and HISS", "the hole's": "r²SCAN"}, "the_electron's_capture_is": {"not inverted": "HSE06, DD-r²SCAN, HISS and r²SCAN"}, "the_hole's_capture_is": {"inverted": "HSE06, DD-r²SCAN, HISS and r²SCAN"}, "range_of_λ_among_the_hybrids_as_percent_of_its_mean": 11}, "atoms_in_HSE06": {"orbital_that_takes_the_carrier": "By Löwdin's projections at x = 0.5 and one k-point, which can make like atoms differ, it has 45% on O2 (mostly p) and 41% on O3 (mostly p), and 1% on the half of the atoms that is furthest from the defect.", "bonds_and_near_distances_that_change_most_Å_from_+1_to_0": ["O2–In2 2.507 → 2.286", "In4–O2 2.517 → 2.311", "O3–In3 2.515 → 2.313", "In1–O3 2.465 → 2.270", "O9–O3 3.958 → 4.137", "O3–O2 1.299 → 1.465", "O4–O2 4.090 → 4.250", "O3–O10 3.622 → 3.746", "In3–O11 2.160 → 2.227"], "shortest_distances_between_a_vacancy's_neighbours_Å": ["O–O 1.30 → 1.47 (2.96 in the perfect crystal)", "O–O 2.82 → 2.83 (2.83 in the perfect crystal)", "O–O 3.04 → 3.07 (2.83 in the perfect crystal)", "O–O 3.14 → 3.16 (2.81 in the perfect crystal)", "O–O 3.24 → 3.26 (2.81 in the perfect crystal)", "O–O 3.25 → 3.38 (2.81 in the perfect crystal)"], "columns": "atom | place at x = 0, in Å from the defect's middle | move to x = 1, in Å | moments at x = 0 and 1, in μB | Bader charges likewise", "nearest_atoms": ["Ti1 | -1.07 0.01 1.22 | -0.02 0.01 0.01 | 0.00 0.00 | 2.43 2.42", "O1 | 0.05 1.34 0.76 | -0.03 0.01 0.00 | 0.00 0.00 | -1.21 -1.21", "O2 | 2.84 0.43 -1.67 | 0.09 0.04 -0.07 | 0.48 0.00 | -0.39 -0.71", "O3 | 2.83 -0.45 -0.71 | 0.08 -0.05 0.07 | 0.45 0.00 | -0.41 -0.71", "O4 | -0.33 -1.39 0.18 | -0.05 0.00 0.00 | 0.00 0.00 | -1.25 -1.25", "O5 | -2.40 0.79 -0.01 | -0.03 0.01 0.00 | 0.00 0.00 | -1.31 -1.31", "O6 | 0.14 -0.87 2.71 | -0.01 0.02 -0.01 | 0.00 0.00 | -1.32 -1.32", "O7 | -2.48 -1.29 2.21 | -0.02 0.00 0.01 | 0.00 0.00 | -1.33 -1.33", "O8 | -2.05 1.33 2.65 | -0.01 0.00 0.00 | 0.00 0.00 | -1.32 -1.32", "O9 | -0.13 1.51 -2.47 | -0.07 0.01 -0.02 | 0.01 0.00 | -1.27 -1.28", "O10 | 0.15 -1.47 -2.93 | -0.04 -0.01 -0.02 | 0.00 0.00 | -1.27 -1.28", "In1 | 4.03 0.06 1.38 | -0.04 0.00 -0.11 | 0.00 0.00 | 1.96 1.97", "In2 | 4.03 -0.08 -3.82 | -0.05 -0.01 0.12 | 0.00 0.00 | 1.96 1.97", "In3 | 4.04 -2.63 -0.98 | -0.05 0.12 0.03 | 0.00 0.00 | 1.96 1.97", "In4 | 4.06 2.62 -1.45 | -0.05 -0.12 -0.03 | 0.00 0.00 | 1.96 1.97", "O11 | 5.31 -4.14 -0.09 | -0.02 0.03 -0.01 | 0.00 0.00 | -1.31 -1.31"]}, "curves_in_HSE06": {"columns": "x | Q in u½Å | the cell's energy in eV above its own minimum, of Ti_In–v_In(+1) | of Ti_In–v_In(0). Brackets mark a point that the curve leaves out, as one charge's electrons are changing their state there or before it, and a dash one that wasn't obtained.", "points": ["-1.24 | -4.31 | 2.541 | –", "-0.94 | -3.27 | 1.424 | (3.611)", "-0.64 | -2.22 | 0.620 | (2.783)", "-0.33 | -1.14 | 0.155 | (2.014)", "0.00 | 0.00 | 0.000 | 1.238", "0.25 | 0.87 | 0.083 | 0.701", "0.50 | 1.74 | 0.321 | 0.313", "0.75 | 2.61 | 0.700 | 0.079", "1.00 | 3.47 | 1.196 | 0.000", "1.33 | 4.63 | (1.841) | 0.145", "1.68 | 5.83 | – | 0.610", "2.02 | 7.01 | – | 1.413", "2.36 | 8.21 | – | 2.616"]}, "host_crystal": {"primitive_cell_Å": ["5.0785 5.0785 5.0785", "5.0785 -5.0785 -5.0785", "-5.0785 5.0785 -5.0785"], "supercell_matrix": [[-1, 1, 0], [-1, -1, -2], [-1, -2, -1]], "nearest_image_Å": 14.4, "means_over_directions_in_r²SCAN": {"optical_permittivity": 4.31, "static_permittivity": 10.5, "mean_longitudinal_optical_phonon_meV": 70}, "masses_of_one_band_and_valley_in_HSE06": {"electron": {"density_of_states": 0.22, "harmonic_mean": 0.22}, "hole": {"density_of_states": 5.0, "harmonic_mean": 4.4}}}, "notes_on_the_results": {"notes_with_values_in_HSE06_unless_they_name_another_method": ["Ti_In–v_In(0) is never the lowest charge (a negative U), by at least 0.10 eV: +1 and -2 are equal at 1.76 eV from the valence band's edge, though their lowest states and its own aren't all on one kind of site.", "At the other charge's structure Ti_In–v_In(0) has a lower electronic state than the one whose values are given: by 0.06 eV in r²SCAN (net spin 0.4 μB).", "When the lowest Ti_In–v_In(+1) was given an electron, it relaxed to a state 0.08 eV above the lowest Ti_In–v_In(0), which lies on site 1 of In's 2 kinds (6 O at a mean 2.18 Å in the crystal) and site 2 of In's 2 kinds (6 O at a mean 2.19 Å in the crystal)."]}, "run_times": ["HSE06 relaxation and search for lower electronic states in our DFT code, 4 runs (159 atoms): 26 to 34 s each on one H100.", "HSE06 in our DFT code: both charges' relaxations, the points of both curves, and the searches for lower electronic states (159 atoms): 293 s on one H100.", "HSE06 relaxation of the perfect supercell, and band edges in the primitive cell, in our DFT code (160 atoms): 18 s on one H200.", "HSE06 electron–phonon couplings with the band edges in our DFT code (159 atoms): 236 s on one H100.", "DD-r²SCAN in our DFT code: both charges' relaxations, the points of both curves, and the searches for lower electronic states (159 atoms): 253 s on one H100.", "DD-r²SCAN relaxation of the perfect supercell, and band edges in the primitive cell, in our DFT code (160 atoms): 17 s on one H100.", "HISS in our DFT code: both charges' relaxations, the points of both curves, and the searches for lower electronic states (159 atoms): 259 s on one H100.", "HISS relaxation of the perfect supercell, and band edges in the primitive cell, in our DFT code (160 atoms): 38 s on one H200.", "r²SCAN in our DFT code: both charges' relaxations, the points of both curves, and the searches for lower electronic states (159 atoms): 1,151 s on 32 vCPUs (Intel Xeon 6975P-C).", "r²SCAN relaxation of the perfect supercell, and band edges in the primitive cell, in our DFT code (160 atoms): 28 s on 32 vCPUs (AMD EPYC)."]}